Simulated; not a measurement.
{"formula": "In2CrVO6", "space_group": "R3", "property": "Raman spectrum", "method": {"name": "harmonic modes at Γ, from force constants by displacements in r²SCAN+U", "program": "The DFT code, with our own scripts for the modes and their symmetries", "known_error": "In our tests on 11 magnets with a gap, ten of them with a U, half of 62 measured Raman lines were met within 1.2%, and nine in ten within 3.8%."}, "notes": ["Only a few kinds of bond are examined in naming a mode's motion, so it may also stretch others.", "Scattering by magnons is left out.", "The remaining notes are on the crystal's structure and ground state.", "In our tests on oxides, the gap in r²SCAN with a U missed measured ones by 0.5 eV on average, and was about as often too wide as too narrow.", "r²SCAN+U can choose the wrong magnetic order, or give one to a crystal that really has none."], "caution": "The crystal's structure or ground state is in some doubt; see the notes after the results.", "structure": {"cell": {"a": 5.28, "c": 13.884}, "sites": [["In", "3a", 0, 0, 0], ["In", "3a", 0, 0, 0.499], ["Cr", "3a", 0, 0, 0.7122], ["V", "3a", 0, 0, 0.2145], ["O", "9b", 0.0534, 0.7042, 0.7842], ["O", "9b", 0.0547, 0.3533, 0.2852]], "relaxed_in": "r²SCAN+U (U = 1 eV on Cr and 1 eV on V)", "starting_structure": "a calculated one from the Alexandria database"}, "values": {"lines_allowed_by_symmetry": 18, "strongest_line_cm-1": null, "strongest_line_percent_of_area": null, "strongest_line_efficiency_1e-9_per_cm_per_sr": null, "total_efficiency_1e-9_per_cm_per_sr": null, "lines": [{"frequency_cm-1": 144, "symmetry": "A", "kinetic_energy_and_motion": "In 89%"}, {"frequency_cm-1": 177, "symmetry": "E", "kinetic_energy_and_motion": "In 92%"}, {"frequency_cm-1": 193, "symmetry": "A", "kinetic_energy_and_motion": "In 45%, O 25%, Cr 16%"}, {"frequency_cm-1": 234, "symmetry": "E", "kinetic_energy_and_motion": "In 39%, O 26%, V 18%"}, {"frequency_cm-1": 265, "symmetry": "E", "kinetic_energy_and_motion": "O 85%"}, {"frequency_cm-1": 314, "symmetry": "E", "kinetic_energy_and_motion": "O 68%, V 23%"}, {"frequency_cm-1": 324, "symmetry": "A", "kinetic_energy_and_motion": "V 52%, O 44%"}, {"frequency_cm-1": 346, "symmetry": "E", "kinetic_energy_and_motion": "Cr 40%, O 32%, V 23%"}, {"frequency_cm-1": 363, "symmetry": "A", "kinetic_energy_and_motion": "Cr 61%, O 20%"}, {"frequency_cm-1": 411, "symmetry": "A", "kinetic_energy_and_motion": "O 99%"}, {"frequency_cm-1": 414, "symmetry": "E", "kinetic_energy_and_motion": "O 93%"}, {"frequency_cm-1": 464, "symmetry": "E", "kinetic_energy_and_motion": "O 77%, Cr 16%; stretches V–O and Cr–O"}, {"frequency_cm-1": 488, "symmetry": "A", "kinetic_energy_and_motion": "O 94%"}, {"frequency_cm-1": 504, "symmetry": "A", "kinetic_energy_and_motion": "O 97%"}, {"frequency_cm-1": 514, "symmetry": "E", "kinetic_energy_and_motion": "O 95%"}, {"frequency_cm-1": 573, "symmetry": "A", "kinetic_energy_and_motion": "O 100%"}, {"frequency_cm-1": 587, "symmetry": "E", "kinetic_energy_and_motion": "O 97%"}, {"frequency_cm-1": 644, "symmetry": "A", "kinetic_energy_and_motion": "O 100%; stretches V–O and Cr–O"}], "optical_modes_by_where_symmetry_allows_them": {"Raman and infrared": "9A + 9E"}}, "ground_state": {"method": "r²SCAN+U", "program": "dft", "energy_above_hull_meV_per_atom": 46, "magnetic_order": "ferromagnetic", "kind_of_order_is_decided_in_this_method": false}, "notes_on_the_results": {"notes": ["The lines' areas aren't calculated. The DFT code gives a magnet's only in a GGA, and in PBEsol without a U this one has no gap, or almost none.", "A separate calculation of its harmonic spectrum, by frozen waves, found no imaginary mode at its own wavevectors.", "The remaining notes are on the crystal's structure and ground state.", "The magnetic order is undecided, since the lowest states are too close to rank with confidence.", "The gap depends on the order: in r²SCAN+U and on the same k-points, another state, with opposed spins and no net moment, has a gap that is 0.05 eV wider."]}, "run_times": {"this_property": ["r²SCAN+U finite-difference Γ-point phonons with their ground state (10 atoms, 5×5×5 k-mesh, spin-polarised): 3.2 min on 16 vCPUs (Intel Xeon).", "PBEsol single point (10 atoms, 98 k-points, spin-polarised): 14 s on 4 vCPUs (Intel Xeon).", "Together these used 52 vCPU-minutes."]}}